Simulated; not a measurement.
{"series": "Core levels after adsorption of NbCl5 on the close-packed faces of bare metals", "what_changes": "the metal", "about": "These values are gathered from the members' own records, and the series may have further members that aren't given here. A pair of members is compared in the methods that have both. The methods disagree on it if two put it in opposite orders, each by more than any stated margin, and it's otherwise too close to tell if one is within that margin. Signs are counted likewise. A percentage is null where the mean size is within the margin. Agreement between methods doesn't show that they're right.", "quantities": [{"quantity": "Nb 3d5/2 binding energy from the Fermi level, in eV", "methods_and_checks": ["Plane-wave PAW DFT in VASP 6.6.1, as the difference of total energies with and without a core hole, corrected on a surface for the hole's periodic images. Each functional takes the same structure, which r²SCAN+rVV10 in our DFT code relaxed, mostly from a learned potential's proposal. Each element's binding energies are tied to one measured line, so the functionals' agreement on their size shows little, and it's their changes between members that test them. The runs have a frozen core, and on our test molecules r²SCAN's 2p shifts of Al, Si, P and S were on average 6 to 7% larger than all-electron PySCF's, by up to 0.6 eV, and some metals' were off by as large a share or more. A small shift whose initial- and final-state parts nearly cancel can be off by a larger one. A member with unlike atoms of an element gives the sort that its note names. Unless the quantity names an element, that atom can be of another element from one member to the next, as the one that binds comes first. Outside metals each face has its own zero, its vacuum level, so a change of binding energy between faces includes that of their potentials, and spectra wouldn't show it as it stands. Members can differ in their site and coverage, and their own records have the known errors."], "members": [{"member": "bare Ru(0001)", "note": "3d5/2 of Nb in NbCl5, bonded to 5 Cl, and to 3 Ru of the surface; its sort is unchecked against measurements", "r²SCAN": 204.32, "RPBE": 204.14, "PBEsol": 204.12}, {"member": "bare Rh(111)", "note": "3d5/2 of Nb in NbCl5, bonded to 5 Cl, and to 3 Rh of the surface; its sort is unchecked against measurements", "r²SCAN": 204.62, "RPBE": 204.42, "PBEsol": 204.4}, {"member": "bare Ir(111)", "note": "3d5/2 of Nb in NbCl5, bonded to 5 Cl, and to 3 Ir of the surface; its sort is unchecked against measurements", "r²SCAN": 204.83, "RPBE": 204.59, "PBEsol": 204.55}], "agreement": {"margin": 0.1, "all methods": {"on_each_member's_sign": {"agree": 3, "disagree": 0}, "on_each_pair's_order": {"agree": 3, "disagree": 0}}, "RPBE against r²SCAN": {"on_each_member's_sign": {"agree": 3, "disagree": 0}, "on_each_pair's_order": {"agree": 3, "disagree": 0}, "mean_difference": -0.207, "mean_absolute_difference_as_percent_of_the_mean_size": 0.1, "mean_absolute_difference_in_changes_between_members_as_percent_of_their_mean_size": 11.8}, "PBEsol against r²SCAN": {"on_each_member's_sign": {"agree": 3, "disagree": 0}, "on_each_pair's_order": {"agree": 3, "disagree": 0}, "mean_difference": -0.233, "mean_absolute_difference_as_percent_of_the_mean_size": 0.1, "mean_absolute_difference_in_changes_between_members_as_percent_of_their_mean_size": 15.7}}}, {"quantity": "shift from free NbCl5's Nb bonded to 5 Cl, in eV", "methods_and_checks": ["Plane-wave PAW DFT in VASP 6.6.1, as the difference of total energies with and without a core hole, corrected on a surface for the hole's periodic images. Each functional takes the same structure, which r²SCAN+rVV10 in our DFT code relaxed, mostly from a learned potential's proposal. Each element's binding energies are tied to one measured line, so the functionals' agreement on their size shows little, and it's their changes between members that test them. The runs have a frozen core, and on our test molecules r²SCAN's 2p shifts of Al, Si, P and S were on average 6 to 7% larger than all-electron PySCF's, by up to 0.6 eV, and some metals' were off by as large a share or more. A small shift whose initial- and final-state parts nearly cancel can be off by a larger one. A member with unlike atoms of an element gives the sort that its note names. Unless the quantity names an element, that atom can be of another element from one member to the next, as the one that binds comes first. Outside metals each face has its own zero, its vacuum level, so a change of binding energy between faces includes that of their potentials, and spectra wouldn't show it as it stands. Members can differ in their site and coverage, and their own records have the known errors."], "members": [{"member": "bare Ru(0001)", "note": "3d5/2 of Nb in NbCl5, bonded to 5 Cl, and to 3 Ru of the surface; counted from free NbCl5's Nb bonded to 5 Cl; its sort is unchecked against measurements", "r²SCAN": -5.34, "RPBE": -5.17, "PBEsol": -4.84}, {"member": "bare Rh(111)", "note": "3d5/2 of Nb in NbCl5, bonded to 5 Cl, and to 3 Rh of the surface; counted from free NbCl5's Nb bonded to 5 Cl; its sort is unchecked against measurements", "r²SCAN": -4.95, "RPBE": -4.78, "PBEsol": -4.45}, {"member": "bare Ir(111)", "note": "3d5/2 of Nb in NbCl5, bonded to 5 Cl, and to 3 Ir of the surface; counted from free NbCl5's Nb bonded to 5 Cl; its sort is unchecked against measurements", "r²SCAN": -4.32, "RPBE": -4.23, "PBEsol": -3.94}], "agreement": {"margin": 0.1, "all methods": {"on_each_member's_sign": {"agree": 3, "disagree": 0}, "on_each_pair's_order": {"agree": 3, "disagree": 0}}, "RPBE against r²SCAN": {"on_each_member's_sign": {"agree": 3, "disagree": 0}, "on_each_pair's_order": {"agree": 3, "disagree": 0}, "mean_difference": 0.143, "mean_absolute_difference_as_percent_of_the_mean_size": 2.9, "mean_absolute_difference_in_changes_between_members_as_percent_of_their_mean_size": 7.8}, "PBEsol against r²SCAN": {"on_each_member's_sign": {"agree": 3, "disagree": 0}, "on_each_pair's_order": {"agree": 3, "disagree": 0}, "mean_difference": 0.46, "mean_absolute_difference_as_percent_of_the_mean_size": 9.4, "mean_absolute_difference_in_changes_between_members_as_percent_of_their_mean_size": 11.8}}}, {"quantity": "Cl 2p3/2 binding energy from the Fermi level, in eV", "methods_and_checks": ["Plane-wave PAW DFT in VASP 6.6.1, as the difference of total energies with and without a core hole, corrected on a surface for the hole's periodic images. Each functional takes the same structure, which r²SCAN+rVV10 in our DFT code relaxed, mostly from a learned potential's proposal. Each element's binding energies are tied to one measured line, so the functionals' agreement on their size shows little, and it's their changes between members that test them. The runs have a frozen core, and on our test molecules r²SCAN's 2p shifts of Al, Si, P and S were on average 6 to 7% larger than all-electron PySCF's, by up to 0.6 eV, and some metals' were off by as large a share or more. A small shift whose initial- and final-state parts nearly cancel can be off by a larger one. A member with unlike atoms of an element gives the sort that its note names. Unless the quantity names an element, that atom can be of another element from one member to the next, as the one that binds comes first. Outside metals each face has its own zero, its vacuum level, so a change of binding energy between faces includes that of their potentials, and spectra wouldn't show it as it stands. Members can differ in their site and coverage, and their own records have the known errors."], "members": [{"member": "bare Ru(0001)", "note": "2p3/2 of Cl in NbCl5, bonded to Nb, and to 2 Ru of the surface; its sort is unchecked against measurements", "r²SCAN": 198.83, "RPBE": 198.88, "PBEsol": 198.94}, {"member": "bare Rh(111)", "note": "2p3/2 of Cl in NbCl5, bonded to Nb, and to 2 Rh of the surface; its sort is unchecked against measurements", "r²SCAN": 198.6, "RPBE": 198.66, "PBEsol": 198.71}, {"member": "bare Ir(111)", "note": "2p3/2 of Cl in NbCl5, bonded to Nb, and to Ir of the surface; its sort is unchecked against measurements", "r²SCAN": 198.1, "RPBE": 198.19, "PBEsol": 198.24}], "agreement": {"margin": 0.1, "all methods": {"on_each_member's_sign": {"agree": 3, "disagree": 0}, "on_each_pair's_order": {"agree": 3, "disagree": 0}}, "RPBE against r²SCAN": {"on_each_member's_sign": {"agree": 3, "disagree": 0}, "on_each_pair's_order": {"agree": 3, "disagree": 0}, "mean_difference": 0.0667, "mean_absolute_difference_as_percent_of_the_mean_size": 0.0, "mean_absolute_difference_in_changes_between_members_as_percent_of_their_mean_size": 5.5}, "PBEsol against r²SCAN": {"on_each_member's_sign": {"agree": 3, "disagree": 0}, "on_each_pair's_order": {"agree": 3, "disagree": 0}, "mean_difference": 0.12, "mean_absolute_difference_as_percent_of_the_mean_size": 0.1, "mean_absolute_difference_in_changes_between_members_as_percent_of_their_mean_size": 4.1}}}, {"quantity": "shift from free NbCl5's Cl bonded to Nb, in eV", "methods_and_checks": ["Plane-wave PAW DFT in VASP 6.6.1, as the difference of total energies with and without a core hole, corrected on a surface for the hole's periodic images. Each functional takes the same structure, which r²SCAN+rVV10 in our DFT code relaxed, mostly from a learned potential's proposal. Each element's binding energies are tied to one measured line, so the functionals' agreement on their size shows little, and it's their changes between members that test them. The runs have a frozen core, and on our test molecules r²SCAN's 2p shifts of Al, Si, P and S were on average 6 to 7% larger than all-electron PySCF's, by up to 0.6 eV, and some metals' were off by as large a share or more. A small shift whose initial- and final-state parts nearly cancel can be off by a larger one. A member with unlike atoms of an element gives the sort that its note names. Unless the quantity names an element, that atom can be of another element from one member to the next, as the one that binds comes first. Outside metals each face has its own zero, its vacuum level, so a change of binding energy between faces includes that of their potentials, and spectra wouldn't show it as it stands. Members can differ in their site and coverage, and their own records have the known errors."], "members": [{"member": "bare Ru(0001)", "note": "2p3/2 of Cl in NbCl5, bonded to Nb, and to 2 Ru of the surface; counted from free NbCl5's Cl bonded to Nb (the mean of 5 such atoms, at 205.83 eV in r²SCAN, which lie from 205.43 to 206.10); its sort is unchecked against measurements", "r²SCAN": -1.96, "RPBE": -1.97, "PBEsol": -1.72}, {"member": "bare Rh(111)", "note": "2p3/2 of Cl in NbCl5, bonded to Nb, and to 2 Rh of the surface; counted from free NbCl5's Cl bonded to Nb (the mean of 5 such atoms, at 205.83 eV in r²SCAN, which lie from 205.43 to 206.10); its sort is unchecked against measurements", "r²SCAN": -2.09, "RPBE": -2.1, "PBEsol": -1.84}, {"member": "bare Ir(111)", "note": "2p3/2 of Cl in NbCl5, bonded to Nb, and to Ir of the surface; counted from free NbCl5's Cl bonded to Nb (the mean of 5 such atoms, at 205.83 eV in r²SCAN, which lie from 205.43 to 206.10); its sort is unchecked against measurements", "r²SCAN": -2.17, "RPBE": -2.18, "PBEsol": -1.95}], "agreement": {"margin": 0.1, "all methods": {"on_each_member's_sign": {"agree": 3, "disagree": 0}, "on_each_pair's_order": {"agree": 2, "disagree": 0, "too_close_to_tell": 1}}, "RPBE against r²SCAN": {"on_each_member's_sign": {"agree": 3, "disagree": 0}, "on_each_pair's_order": {"agree": 2, "disagree": 0, "too_close_to_tell": 1}, "mean_difference": -0.01, "mean_absolute_difference_as_percent_of_the_mean_size": 0.5, "mean_absolute_difference_in_changes_between_members_as_percent_of_their_mean_size": 0.0}, "PBEsol against r²SCAN": {"on_each_member's_sign": {"agree": 3, "disagree": 0}, "on_each_pair's_order": {"agree": 2, "disagree": 0, "too_close_to_tell": 1}, "mean_difference": 0.237, "mean_absolute_difference_as_percent_of_the_mean_size": 11.4, "mean_absolute_difference_in_changes_between_members_as_percent_of_their_mean_size": 14.3}}}, {"quantity": "shift from the substrate's own line, of a surface atom that the species has changed, in eV", "methods_and_checks": ["Plane-wave PAW DFT in VASP 6.6.1, as the difference of total energies with and without a core hole, corrected on a surface for the hole's periodic images. Each functional takes the same structure, which r²SCAN+rVV10 in our DFT code relaxed, mostly from a learned potential's proposal. Each element's binding energies are tied to one measured line, so the functionals' agreement on their size shows little, and it's their changes between members that test them. The runs have a frozen core, and on our test molecules r²SCAN's 2p shifts of Al, Si, P and S were on average 6 to 7% larger than all-electron PySCF's, by up to 0.6 eV, and some metals' were off by as large a share or more. A small shift whose initial- and final-state parts nearly cancel can be off by a larger one. A member with unlike atoms of an element gives the sort that its note names. Unless the quantity names an element, that atom can be of another element from one member to the next, as the one that binds comes first. Outside metals each face has its own zero, its vacuum level, so a change of binding energy between faces includes that of their potentials, and spectra wouldn't show it as it stands. Members can differ in their site and coverage, and their own records have the known errors."], "members": [{"member": "bare Ru(0001)", "note": "3d5/2 of surface Ru bonded to 9 Ru, and to Cl and Nb of the species; its sort is unchecked against measurements", "r²SCAN": -0.25, "RPBE": -0.23, "PBEsol": -0.2}, {"member": "bare Rh(111)", "note": "3d5/2 of surface Rh bonded to 9 Rh, and to Cl and Nb of the species; its sort is unchecked against measurements", "r²SCAN": -0.19, "RPBE": -0.2, "PBEsol": -0.21}, {"member": "bare Ir(111)", "note": "4f7/2 of surface Ir bonded to 9 Ir, and to Cl of the species; its sort is unchecked against measurements", "r²SCAN": -0.18, "RPBE": -0.18, "PBEsol": -0.17}], "agreement": {"margin": 0.1, "all methods": {"on_each_member's_sign": {"agree": 3, "disagree": 0}, "on_each_pair's_order": {"agree": 0, "disagree": 0, "too_close_to_tell": 3}}, "RPBE against r²SCAN": {"on_each_member's_sign": {"agree": 3, "disagree": 0}, "on_each_pair's_order": {"agree": 0, "disagree": 0, "too_close_to_tell": 3}, "mean_difference": 0.00333, "mean_absolute_difference_as_percent_of_the_mean_size": 4.8, "mean_absolute_difference_in_changes_between_members_as_percent_of_their_mean_size": null}, "PBEsol against r²SCAN": {"on_each_member's_sign": {"agree": 3, "disagree": 0}, "on_each_pair's_order": {"agree": 0, "disagree": 0, "too_close_to_tell": 3}, "mean_difference": 0.0133, "mean_absolute_difference_as_percent_of_the_mean_size": 12.9, "mean_absolute_difference_in_changes_between_members_as_percent_of_their_mean_size": null}}}]}